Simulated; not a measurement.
{"property": "formation energy and charge levels of a defect in a 2D semiconductor or insulator", "host": "monolayer WSe₂ (2H)", "formula": "WSe2", "defect": "Li on a site of W", "symbol": "Li_W", "series": ["Atoms on a site of W, in monolayer WSe₂, with what is put in changing", "Monolayers with Li on the site of a cation, with the host changing"], "method": "Plane-wave PAW DFT in our DFT code, on a free-standing monolayer that repeats only in its plane, with no symmetry and no vibrations. r²SCAN+rVV10 made 67 rough relaxations in a cell of 48 sites at one k-point, from different sites, remade bonds, random moves and net spins, and from the lowest neutral shapes among 120 relaxations in a learned potential. The search had no starts from the learned potential PET-MAD. In 3,051 other cases its starts gave a neutral form over 0.1 eV (4% of a typical gap) below the other first starts' in 1.0%, and such a form of another defect in 2.4%. That test covered only neutral states. r²SCAN+rVV10 relaxed the lowest few at each charge in the main cell of 108 sites at Γ, and HSE06, which has no dispersion here, relaxed the lowest few of those, and each charge's shape at the next. r²SCAN+rVV10 also tried HSE06's lowest. rev-vdW-DF2 relaxed only r²SCAN+rVV10's lowest, or failing that HSE06's. Each of these three functionals has its own lattice, which is held. Forces were brought under 0.025 eV/Å. The charges from −2 to +2 were tried. The screened hybrid is a single point on HSE06's structure. It is r²SCAN with a share of exact exchange that follows the sheet's calculated screening, from 6% at short range to 100% at long range. Spin–orbit coupling is only in the values that name it, which are single points with any moment along the normal. Each listed charge's lowest state in the main cell was tested by our DFT code's search for lower electronic states. A charged cell is corrected to a lone defect by our own form of the dielectric-slab correction (after Komsa and others, Phys. Rev. X 4, 031044), with r²SCAN+rVV10's static polarisabilities and the far atoms' potentials.", "lab_check_and_known_error": "This kind missed its lab check for levels, sites and ionisation energies, and passed it for the type of doping. The levels were measured by tunnelling in Mo and W dichalcogenides on substrates, while these sheets are free, and are themselves uncertain by 0.1 to 0.35 eV. With spin–orbit shifts added, HSE06's one-electron levels missed 21 measured depths by 0.30 eV on average (14% of the gap, against a mark of 10%), mostly by being shallower, and ordered 87% of clearly different pairs rightly. Its charge transition levels missed 12 by 0.29 eV (15%), the screened hybrid's by 0.27 (14%), and both ordered only 55% rightly. HSE06 had the measured type of doping in 24 of 26 cases, and the site, shape or spin in 10 of 14, some of them measured on thicker crystals, and two hosts' ionisation energies missed by 3% on average. Before doubtful measurements were set aside those were 25 of 29, 10 of 15 and, for three hosts, 6%. No formation energy was checked against a measurement. In r²SCAN+rVV10, and mostly in Mo and W dichalcogenides, a cell about twice as large moved formation energies and levels by 0.02 eV on average (under 1% of the mean energy or gap), though a shallow carrier's can move by 0.2. In that functional VASP repeated 49 formation energies to 0.02 eV on average (0.7% of their mean size), and 99 levels to under 0.01 eV (0.3% of the gap). In 59 cases from across this kind, a search with three times the starts found an HSE06 state that was over 0.1 eV lower (4% of a typical gap) at 10 of 195 charges, by up to 0.85 eV, though at none in a Mo or W dichalcogenide.", "definitions": "A defect counts as named while its guests stay near their sites and no other atom leaves its own by most of a bond. Other defects of the same atoms, such as swaps, weren't searched in full. Charge transition levels are thermodynamic, between the lowest shapes and spins found at each charge, and include the weakly screened energy of charging a sheet in vacuum. Of the band gaps, only the screened hybrid's and G₀W₀'s have that energy too, so a level just beyond another method's edge (a negative depth) can be inside a free sheet's gap. The screened hybrid's depths can be a few tenths of an eV too large, as its gap is mostly wider than G₀W₀'s and lacks spin–orbit coupling. A substrate or a dielectric would narrow the gap, and make donors and acceptors shallower. A carrier spreads over the cell if its mean weight on the outer half of the atoms is over 60% of that on all. A charge that is only such a carrier isn't counted, and a method that doesn't hold a charge has no value for its levels. A defect that is positive at mid-gap acts as a donor, and one that is negative as an acceptor, while a neutral one may still be a deep trap. There two charges are given where a level lies within 0.1 eV, and a neutral defect's spread carrier counts as given up. The screening length is 2π times the in-plane polarisability. One-electron levels are Kohn–Sham eigenvalues above that method's valence band, aligned by the far atoms with no charge correction. They're among the ten bands on either side of the last filled one, less those that spread over the cell. Without spin or spin–orbit coupling each holds two electrons. HSE06's solid reservoirs have r²SCAN+rVV10's cells, which are scaled to its own minimum unless they hold layers, chains or molecules. In a limit that is rich in one of the host's elements, the monolayer sets the other's, and no further compound is considered. A method in which the monolayer is unstable against its elements has no such limits. Heights count from the bent sheet, and nearest atoms are in Å from the defect's middle, with z along the normal. Moments are Hirshfeld's. A small v is a vacancy.", "notes": ["Li_W(-1) is counted, in r²SCAN+rVV10 and the runs that start from it, with a net spin of 2 μB (but nearer 0 with spin–orbit coupling, where it's free).", "Li_W(-1) has another spin within 0.05 eV in HSE06, so its spin is undecided.", "Li_W(-1) has opposed moments in HSE06, which favours them, so it may be a broken-symmetry stand-in for the true spin state. Its largest moment is 0.4 μB there, and 0.3 in r²SCAN+rVV10.", "Li_W(-2) has another spin within 0.05 eV in HSE06, so its spin is undecided.", "In r²SCAN+rVV10 the level to the charge +2 lies well inside the valence band, and isn't listed.", "In HSE06 the charge -2 is stable over less than 0.15 eV, which is within the method's error."], "host_values": {"lattice_constants_Å": {"HSE06": [3.287], "r²SCAN+rVV10": [3.299], "rev-vdW-DF2": [3.304]}, "bonds_in_HSE06_Å": {"W–Se": [2.52]}, "band_gap_eV": {"HSE06": 2.08, "screened hybrid": 2.58, "r²SCAN+rVV10": 1.7, "rev-vdW-DF2": 1.6, "r²SCAN+rVV10 with spin–orbit coupling": 1.41, "G₀W₀ from r²SCAN, on HSE06's structure": 2.35}, "valence_band_from_the_vacuum_eV": {"HSE06": -5.47, "screened hybrid": -5.77, "r²SCAN+rVV10": -5.34, "rev-vdW-DF2": -5.31, "r²SCAN+rVV10 with spin–orbit coupling": -5.09}, "static_screening_length_in_r²SCAN+rVV10_Å": 44.1, "formation_energy_eV_per_formula_unit": {"HSE06": -1.94, "r²SCAN+rVV10": -1.62, "rev-vdW-DF2": -1.48}}, "formation_energy_when_neutral_eV": {"from bcc Li and bcc W": {"HSE06": 3.57, "r²SCAN+rVV10": 3.03, "rev-vdW-DF2": 2.95}, "on the two limits": "They are lower bounds, since a guest's own compounds with the host's elements may form first, which can raise them by several eV.", "W-rich, with Li from bcc Li": {"HSE06": 3.57, "r²SCAN+rVV10": 3.03, "rev-vdW-DF2": 2.95}, "Se-rich, with Li from bcc Li": {"HSE06": 1.63, "r²SCAN+rVV10": 1.41, "rev-vdW-DF2": 1.47}}, "charge_with_the_Fermi_level_at_mid_gap": {"HSE06": "0 or -1", "screened hybrid": "0 or -1", "r²SCAN+rVV10": "0 or -1", "rev-vdW-DF2": "0 or -1"}, "charges_stable_within_the_gap": {"HSE06": [1, 0, -1, -2], "screened hybrid": [1, 0, -1, -2]}, "charge_transition_levels": [{"transition": "(+1/0)", "from_the_vacuum_eV": {"HSE06": -5.31, "screened hybrid": -5.32, "r²SCAN+rVV10": -5.31, "rev-vdW-DF2": -5.3, "r²SCAN+rVV10 with spin–orbit coupling": -5.3}, "above_the_valence_band_eV": {"HSE06": 0.17, "screened hybrid": 0.44, "r²SCAN+rVV10": 0.04, "rev-vdW-DF2": 0.01, "r²SCAN+rVV10 with spin–orbit coupling": -0.21}, "below_the_conduction_band_eV": {"HSE06": 1.91, "screened hybrid": 2.13, "r²SCAN+rVV10": 1.66, "rev-vdW-DF2": 1.59, "r²SCAN+rVV10 with spin–orbit coupling": 1.62}}, {"transition": "(0/-1)", "caution": "Some of these results are doubtful; see the notes after them.", "from_the_vacuum_eV": {"HSE06": -4.44, "screened hybrid": -4.46, "r²SCAN+rVV10": -4.46, "rev-vdW-DF2": -4.46, "r²SCAN+rVV10 with spin–orbit coupling": -4.41}, "above_the_valence_band_eV": {"HSE06": 1.04, "screened hybrid": 1.31, "r²SCAN+rVV10": 0.88, "rev-vdW-DF2": 0.85, "r²SCAN+rVV10 with spin–orbit coupling": 0.68}, "below_the_conduction_band_eV": {"HSE06": 1.04, "screened hybrid": 1.27, "r²SCAN+rVV10": 0.82, "rev-vdW-DF2": 0.75, "r²SCAN+rVV10 with spin–orbit coupling": 0.74}, "notes_on_the_results": {"caution": ["At the charge -1, r²SCAN+rVV10 has another shape or spin than HSE06, and rev-vdW-DF2 starts from that."]}}, {"transition": "(-1/-2)", "caution": "Some of these results are doubtful; see the notes after them.", "from_the_vacuum_eV": {"HSE06": -3.52, "screened hybrid": -3.54, "r²SCAN+rVV10": -3.52, "rev-vdW-DF2": -3.5, "r²SCAN+rVV10 with spin–orbit coupling": -3.47}, "above_the_valence_band_eV": {"HSE06": 1.95, "screened hybrid": 2.22, "r²SCAN+rVV10": 1.82, "rev-vdW-DF2": 1.82, "r²SCAN+rVV10 with spin–orbit coupling": 1.62}, "below_the_conduction_band_eV": {"HSE06": 0.12, "screened hybrid": 0.35, "r²SCAN+rVV10": -0.12, "rev-vdW-DF2": -0.22, "r²SCAN+rVV10 with spin–orbit coupling": -0.2}, "notes_on_the_results": {"caution": ["At the charge -1, r²SCAN+rVV10 has another shape or spin than HSE06, and rev-vdW-DF2 starts from that."]}}], "agreement_of_the_methods": "HSE06, r²SCAN+rVV10 and rev-vdW-DF2 agree on the sign of the formation energy from the elements, and span 0.62 eV, or 17% of the largest. HSE06, screened hybrid, r²SCAN+rVV10 and rev-vdW-DF2 agree on its charge at mid-gap, though a level lies close to there. From the vacuum, the 4 functionals' (+1/0) levels span 0.02 eV, or 1% of HSE06's gap. From the vacuum, the 4 functionals' (0/-1) levels span 0.02 eV, or 1% of HSE06's gap. From the vacuum, the 4 functionals' (-1/-2) levels span 0.04 eV, or 2% of HSE06's gap.", "states": [{"charge": 1, "method": "HSE06", "net_spin_μB": 0, "structure": "One Li lies on a site of W, with 6 Se at 2.61 Å and 6 W at 3.37 Å.", "Bader_charges_e": ["Li +0.87"], "one_electron_levels_in_the_gap_eV": {"HSE06": ["0.73 (×2): empty, 63% on W, 35% on Se", "1.10: empty, 58% on W, 39% on Se"], "r²SCAN+rVV10 with spin–orbit coupling": ["0.12 (×2): empty", "0.34 (×2): empty", "0.51 (×2): empty", "1.33 (×2): empty"]}, "charge_correction_eV": 0.68, "nearest_atoms": ["Li 0.00 0.00 -0.01", "Se 0.00 2.02 -1.66", "Se -1.74 -1.01 1.65", "Se 1.75 -1.01 -1.65", "Se -1.75 -1.01 -1.66", "Se 0.00 2.02 1.66", "Se 1.75 -1.01 1.66", "W -3.37 -0.07 0.00", "W -1.62 2.96 0.00", "W 1.62 2.96 0.00", "W -1.75 -2.89 0.00", "W 1.75 -2.89 0.00", "W 3.38 -0.07 0.01"], "next_states_found": [{"higher_by_eV": {"HSE06": 0.29}, "net_spin_μB": 2, "structure": "One Li lies 0.17 Å sideways from a site of W, with 6 Se at 2.54 (×2) and 2.59 (×4) Å and 4 W at 3.26 (×2) and 3.33 (×2) Å."}]}, {"charge": 0, "method": "HSE06", "net_spin_μB": 1, "structure": "One Li lies on a site of W, with 6 Se at 2.60 (×4) and 2.63 (×2) Å and 6 W at 3.34 (×2) and 3.38 (×4) Å.", "largest_moments_μB": ["W 0.31", "W 0.31", "W 0.10", "W 0.10"], "Bader_charges_e": ["Li +0.87"], "one_electron_levels_in_the_gap_eV": {"HSE06": ["0.02: up, filled, 87% on Se, 9% on W", "0.29: up, filled, 63% on W, 35% on Se", "0.90: up, empty, 61% on W, 37% on Se", "1.08: up, empty, 58% on W, 39% on Se", "1.98: up, empty, 76% on W, 23% on Se", "0.03: down, filled, 87% on Se, 9% on W", "0.93: down, empty, 61% on W, 37% on Se", "1.00: down, empty, 63% on W, 34% on Se", "1.37: down, empty, 60% on W, 38% on Se"], "r²SCAN+rVV10 with spin–orbit coupling": ["0.08: filled", "0.36: empty", "0.39: empty", "0.54 (×2): empty", "0.75: empty"]}, "nearest_atoms": ["Li 0.00 0.00 0.00", "Se 1.72 -1.02 1.66", "Se 1.72 -1.02 -1.66", "Se -1.72 -1.02 1.66", "Se -1.72 -1.02 -1.66", "Se 0.00 2.03 1.66", "Se 0.00 2.03 -1.66", "W 3.34 -0.11 0.00", "W -3.34 -0.11 0.00", "W 1.69 -2.92 0.00", "W -1.69 -2.92 0.00", "W -1.62 2.96 0.00", "W 1.62 2.96 0.00"], "next_states_found": [{"higher_by_eV": {"HSE06": 0.26}, "net_spin_μB": 3, "structure": "One Li lies 0.17 Å sideways from a site of W, with 6 Se at 2.54 (×2), 2.56 (×2) and 2.60 (×2) Å and 4 W at 3.20, 3.22, 3.38 and 3.43 Å."}]}, {"charge": -1, "method": "HSE06", "net_spin_μB": 0, "structure": "One Li lies on a site of W, with 6 Se at 2.58 (×2) and 2.61 (×4) Å and 6 W at 3.35 (×4) and 3.38 (×2) Å.", "largest_moments_μB": ["W 0.36", "W -0.36", "W -0.24", "W 0.24", "W -0.06", "W 0.06"], "Bader_charges_e": ["Li +0.87"], "one_electron_levels_in_the_gap_eV": {"HSE06": ["0.10: up, filled, 87% on Se, 10% on W", "0.19: up, filled, 87% on Se, 9% on W", "0.47: up, filled, 60% on W, 38% on Se", "1.19: up, empty, 60% on W, 38% on Se", "1.42: up, empty, 60% on W, 37% on Se", "0.10: down, filled, 87% on Se, 10% on W", "0.19: down, filled, 87% on Se, 9% on W", "0.47: down, filled, 60% on W, 38% on Se", "1.19: down, empty, 60% on W, 38% on Se", "1.42: down, empty, 60% on W, 37% on Se"], "r²SCAN+rVV10 with spin–orbit coupling": ["0.31 (×2): filled", "0.62 (×2): empty", "0.80 (×2): empty"]}, "charge_correction_eV": 0.79, "nearest_atoms": ["Li 0.00 0.00 0.00", "Se 1.72 -0.99 -1.65", "Se 1.72 -0.99 1.66", "Se 0.03 2.02 1.66", "Se -1.73 -1.04 1.66", "Se 0.03 2.01 -1.66", "Se -1.73 -1.03 -1.66", "W 1.71 -2.89 0.00", "W 3.36 -0.04 0.00", "W -1.55 2.97 0.00", "W -3.34 -0.14 0.00", "W 1.69 2.92 0.00", "W -1.68 -2.93 0.00"], "next_states_found": [{"higher_by_eV": {"HSE06": 0.0}, "net_spin_μB": 2, "structure": "One Li lies on a site of W, with 6 Se at 2.59 (×2) and 2.61 (×4) Å and 6 W at 3.34 (×2), 3.36 (×2) and 3.38 (×2) Å."}, {"higher_by_eV": {"HSE06": 0.29}, "net_spin_μB": 4, "structure": "One Li lies 0.19 Å sideways from a site of W, with 6 Se at 2.52 (×2), 2.54 (×2) and 2.62 (×2) Å and 4 W at 3.17, 3.21, 3.33 and 3.44 Å."}]}, {"charge": -2, "method": "HSE06", "net_spin_μB": 3, "structure": "One Li lies on a site of W, with 6 Se at 2.59 Å and 6 W at 3.36 Å.", "largest_moments_μB": ["W 0.37", "W 0.37", "W 0.37", "W 0.37", "W 0.37", "W 0.37", "Se 0.08"], "Bader_charges_e": ["Li +0.87"], "one_electron_levels_in_the_gap_eV": {"HSE06": ["0.27 (×2): up, filled, 87% on Se, 10% on W", "0.57 (×2): up, filled, 58% on W, 40% on Se", "0.76: up, filled, 56% on W, 41% on Se", "0.43 (×2): down, filled, 87% on Se, 10% on W", "1.54 (×2): down, empty, 61% on W, 37% on Se", "1.83: down, empty, 61% on W, 37% on Se"], "r²SCAN+rVV10 with spin–orbit coupling": ["0.11 (×2): filled", "0.22 (×2): filled", "0.28: filled", "0.47: filled", "0.56: filled", "0.86: empty", "1.00: empty", "1.18: empty"]}, "charge_correction_eV": 3.1, "nearest_atoms": ["Li 0.00 0.00 0.00", "Se 1.72 -0.99 1.66", "Se 1.72 -0.99 -1.66", "Se 0.00 1.99 1.66", "Se -1.72 -0.99 1.66", "Se -1.72 -0.99 -1.66", "Se 0.00 1.99 -1.67", "W 1.73 -2.88 0.00", "W 3.36 -0.05 0.00", "W -1.73 -2.88 0.00", "W 1.63 2.94 0.00", "W -1.63 2.94 0.00", "W -3.36 -0.05 0.00"], "next_states_found": [{"higher_by_eV": {"HSE06": 0.02}, "net_spin_μB": 1, "structure": "One Li lies on a site of W, with 6 Se at 2.60 Å and 6 W at 3.35 (×3) and 3.37 (×3) Å."}]}], "run_times": ["r²SCAN+rVV10 single point in our DFT code (48 atoms): 18 s on 4 vCPUs (AMD EPYC).", "r²SCAN+rVV10 rough relaxations of the search, up to eight in turn, in our DFT code, 22 runs (48 atoms): 34 to 2,504 s each on 4 vCPUs (AMD EPYC, AMD EPYC 9755, Intel Xeon).", "relaxations with a learned potential, and not DFT (48 atoms): 10 s on one shared H100.", "r²SCAN+rVV10 single point in our DFT code, 6 runs (108 atoms): 36 to 185 s each on 16 vCPUs (AMD EPYC, AMD EPYC 9755).", "r²SCAN+rVV10 relaxation in our DFT code, 13 runs (108 atoms): 142 to 287 s each on 16 vCPUs (AMD EPYC 9755, Intel Xeon 6975P-C, Intel Xeon Platinum 8488C).", "HSE06 single point in our DFT code (108 atoms): 14 s on one H200.", "HSE06 relaxation in our DFT code, 15 runs (108 atoms): 14 to 33 s each on one H100.", "HSE06 search for a lower electronic state in our DFT code, 4 runs (108 atoms): 43 to 52 s each on one H100.", "r²SCAN+rVV10 search for a lower electronic state in our DFT code, 5 runs (108 atoms): 396 to 1,834 s each on 16 vCPUs (AMD EPYC 9755, Intel Xeon 6975P-C).", "screened hybrid single point in our DFT code (108 atoms): 24 s on one H100.", "screened hybrid single point with a search for a lower electronic state in our DFT code, 4 runs (108 atoms): 45 to 115 s each on one H100.", "rev-vdW-DF2 single point in our DFT code (108 atoms): 27 s on 16 vCPUs (AMD EPYC).", "rev-vdW-DF2 relaxation with a search for a lower electronic state in our DFT code, 4 runs (108 atoms): 140 to 422 s each on 16 vCPUs (AMD EPYC 9755, Intel Xeon Platinum 8488C).", "r²SCAN+rVV10 spin–orbit single point in our DFT code (108 atoms): 14 s on one H100.", "r²SCAN+rVV10 spin–orbit single point with a search for a lower electronic state in our DFT code, 4 runs (108 atoms): 20 to 163 s each on one H100."]}